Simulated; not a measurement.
{"formula": "C10H8N4O14SYb2", "space_group": "C2/c", "property": "magnetic ground state among collinear orders", "method": {"name": "r²SCAN+rVV10", "program": "dft", "known_error": "On compounds of Ce, Yb and the actinides in our tests, it told rightly whether a magnet has a net moment or is an antiferromagnet in 29 of 41, and gave moments to 30 of 43 that have no magnetic order. Its competing phases and elements may have used any of our builds. Put on one zero, their energies agreed within 0.13 meV per atom in nine of ten, but about one magnetic run in fifty ended in another state."}, "notes": ["The moments are spins alone, and a site's is that within a sphere whose radius is about 0.4 of its atom's shortest bond.", "The values with spin–orbit coupling rest on a further run, with no atom moved and the spins started along c. All the others leave it out.", "r²SCAN binds trivalent Yb too weakly, by about 0.6 eV for each Yb atom beyond its usual error, and divalent YbCl₂ by 0.4, in our tests against measurement. It also puts Yb's filled 4f levels too high, which narrows the gap of a compound of divalent Yb or closes it.", "Beside the open 4f shell of trivalent Ce, Eu or Yb, the gap in r²SCAN+rVV10 usually opens at the 4f levels, and was 4 to 8 times too narrow in our tests on five oxides."], "caution": "Some of these results are doubtful; see the notes after them.", "structure": {"cell": {"a": 20.69, "b": 6.544, "c": 12.846, "beta": 107.26}, "sites": [["Yb", "8f", 0.1475, 0.0786, 0.2892], ["C", "8f", 0.0834, 0.4811, 0.0926], ["C", "8f", 0.1254, 0.3865, 0.9611], ["C", "8f", 0.1316, 0.2306, 0.0364], ["C", "8f", 0.1541, 0.4118, 0.8694], ["C", "8f", 0.1629, 0.027, 0.0469], ["O", "8f", 0.0428, 0.0923, 0.7006], ["O", "8f", 0.0484, 0.162, 0.3322], ["O", "8f", 0.1637, 0.4104, 0.3398], ["O", "8f", 0.17, 0.2552, 0.8262], ["O", "8f", 0.1711, 0.0587, 0.6389], ["O", "8f", 0.1795, 0.0574, 0.4717], ["O", "8f", 0.2383, 0.404, 0.6776], ["N", "8f", 0.0944, 0.458, 0.4992], ["N", "8f", 0.1062, 0.2932, 0.1184], ["H", "8f", 0.0598, 0.4218, 0.6388], ["H", "8f", 0.08, 0.3236, 0.459], ["H", "8f", 0.2204, 0.4492, 0.7355], ["H", "8f", 0.2134, 0.275, 0.6522], ["S", "4e", 0, 0.0315, 0.25]], "relaxed_in": "r²SCAN+rVV10", "starting_structure": "a measured one from the Crystallography Open Database"}, "values": {"magnetic_order": "ferromagnetic", "kind_of_order_is_decided_in_this_method": false, "net_moment_μB_per_formula_unit": 2.0, "magnetisation_T": 0.056, "site_moments_μB": {"Yb": 0.94}, "with_spin_orbit": {"sizes_of_spin_moments_μB": {"Yb": 0.86}, "net_spin_moment_μB_per_formula_unit": 1.83}, "without_it_on_the_same_k_points": {"sizes_of_spin_moments_μB": {"Yb": 0.94}, "net_spin_moment_μB_per_formula_unit": 2.0}, "list_of_orders": [{"order": "parallel spins", "energy_meV_per_magnetic_atom": 0}, {"order": "spins opposed in all of the Yb–Yb pairs at 5.68 Å, none at 5.88 Å and all at 6.22 Å", "energy_meV_per_magnetic_atom": 0.0}, {"order": "spins opposed in none of the Yb–Yb pairs at 5.68 Å, all at 5.88 Å and none at 6.22 Å", "energy_meV_per_magnetic_atom": 0.1}, {"order": "spins opposed in all of the Yb–Yb pairs at 5.68 Å, all at 5.88 Å and all at 6.22 Å", "energy_meV_per_magnetic_atom": 0.1}]}, "ground_state": {"method": "r²SCAN+rVV10", "program": "dft", "energy_above_hull_meV_per_atom": 93}, "notes_on_the_results": {"notes": ["By their coarse meshes of k-points, the list's energies can be several meV off.", "The lowest orders that were compared lie within 1 meV per magnetic atom of each other, so in this method the crystal would order only below about 10 K, if at all, unless other pairs of spins couple more strongly.", "The magnetic order is undecided, since the lowest states are too close to rank with confidence. One of them has opposed spins and no net moment, and the values are for another.", "This is the lowest state found from 14 collinear starts. The list's distances and energies, per Yb, are from rougher runs with fewer k-points, on the structure relaxed from parallel spins. The list leaves out further states, from +0.1 up."]}}